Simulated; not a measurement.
{"formula": "Y5FeAu2", "space_group": "Pbam", "property": "orbital make-up of the electronic states", "method": {"name": "r²SCAN, with Löwdin's projections of the states", "program": "our DFT code", "known_error": "In our tests on 61 crystals, our DFT code and VASP agreed within 0.05 eV on a centre and 1 point on a share nine times in ten, but another choice of orbitals often changes a share by 10 to 60% of itself, and typically moves a centre by 0.1 eV, or by 0.3 for an early metal's d and 0.7 for a metal's p."}, "notes": ["Our DFT code projects the states on free atoms' orbitals, made orthogonal by Löwdin's method, and our own script averages over energy, so counts and shares are approximate.", "A shell's centre is the mean energy of the middle 80% of its filled states, over all its element's atoms, and its marks are the means around their 10% and 90% points. Its count includes its share of the bonds, so a formally empty shell has one too.", "Energies are from the Fermi level, and states are counted down to −12 eV, or −17 for Y 4d. A shell may have gaps between its marks, so its centre is a mean and needn't be a level. Weight in a distant band can pull a mark far out, and the centre too.", "Densities of states are of both spins, and are converged to about 5%, except beside narrow peaks and in dips. Those at the Fermi level are averaged over about 0.1 eV, so beside a steep edge they take in its tail.", "The rest of the states lies in shells that aren't named, such as most elements' outer s, or in no orbital, as between the atoms. Most metals' empty p shells aren't projected on, so their neighbours' counts and shares take in part of that weight.", "The d shell of Y is wide enough to take in part of the neighbours' states, so its weight in the filled states and at the Fermi level can be too high.", "These states are calculated without spin–orbit coupling, which would split Au 5d.", "The remaining notes are on the crystal's structure and ground state.", "r²SCAN puts the magnetic metals Cr, Fe and Co too low in energy beside many of their compounds, so one that has been made can seem unstable, most of all where that element is among its competing phases.", "r²SCAN can give a metal moments that are too large, or that the real one lacks, and can choose the wrong order."], "values": {"filled_shells": {"Y 4d": {"electrons_per_atom": 2.1, "centre_eV": -1.62, "lower_mark_eV": -4.8, "upper_mark_eV": -0.2}, "Fe 3d": {"electrons_per_atom": 7.0, "centre_eV": -1.48, "lower_mark_eV": -2.2, "upper_mark_eV": -0.7}, "Au 5d": {"electrons_per_atom": 9.6, "centre_eV": -5.08, "lower_mark_eV": -5.4, "upper_mark_eV": -4.7}}, "states_at_the_fermi_level_per_eV_per_atom": 0.86, "mean_states_per_eV_per_atom_in_ranges_from_the_fermi_level": {"−1.5 to 0 eV": 0.9, "−0.3 to 0 eV": 0.83, "0 to 0.3 eV": 0.79, "0 to 1.5 eV": 0.96}, "shares_at_the_fermi_level_percent": {"Y 4d": 70, "Fe 3d": 5, "Au 5d": 1, "the rest": 23}, "states_at_the_fermi_level_per_eV_per_atom_of_its_element": {"Y 4d": 0.95, "Fe 3d": 0.36, "Au 5d": 0.051}}, "structure": {"cell": {"a": 8.57, "b": 11.806, "c": 4.017}, "sites": [["Y", "2a", 0, 0, 0], ["Y", "4g", 0.1553, 0.3106, 0], ["Y", "4h", 0.1777, 0.5849, 0.5], ["Fe", "2c", 0, 0.5, 0], ["Au", "4h", 0.0554, 0.8253, 0.5]], "relaxed_in": "r²SCAN", "starting_structure": "a guess, made by putting other elements into a known structure and scaling its cell"}, "ground_state": {"method": "r²SCAN", "program": "our DFT code", "energy_above_hull_meV_per_atom": 141, "magnetic_order": "antiferromagnetic"}, "notes_on_the_results": {"notes": ["Within 1.5 eV of the Fermi level the density of states, per eV and atom and averaged over about 0.1 eV, is highest (1.32) at +0.80 eV. Within 1.5 eV of the Fermi level it is lowest (0.55) at −1.20 eV."]}, "run_times": {"this_property": ["Our DFT code, r²SCAN single point with density of states (32 atoms, 81 k-points, 384-point k-mesh for the density of states, spin-polarised): 18 min on 16 vCPUs (Intel Xeon)."]}}